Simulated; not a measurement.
{"series": "Ions by the loss of Br from SiBrₙ, in the gas", "what_changes": "the number of Br ligands, n", "about": "These values are gathered from the members' own records, and the series may have further members that aren't given here. A pair of members is compared in the methods that have both. The methods disagree on it if two put it in opposite orders, each by more than any stated margin, and it's otherwise too close to tell if one is within that margin. Signs are counted likewise. A percentage is null where the mean size is within the margin. Agreement between methods doesn't show that they're right.", "quantities": [{"quantity": "the threshold at 0 K of dissociative attachment, with the electron on what is lost, in eV", "methods_and_checks": ["A threshold is the least energy that an electron has to bring for the parts at rest, with no barrier or resonance calculated, and a negative one means that the step gives out energy. Single points in PySCF, in a triple-zeta basis with diffuse functions (quadruple zeta for CCSD(T)), on ωB97X-D3(BJ) structures, with a shared spin–orbit shift and, unless the value is vertical, zero-point energy. A member may never have been made. Each ion has the lowest form that any start reached. Other isomers weren't searched for, and may lie lower. Thresholds of attachment aren't checked against measurements."], "members": [{"member": "e⁻ + SiBr → Si + Br⁻", "ωB97M-V": 0.5, "PBE0-D3(BJ)": 0.54, "r²SCAN-D4": 0.52, "B2GP-PLYP-D3(BJ)": 0.47, "CCSD(T)": 0.41}, {"member": "e⁻ + SiBr2 → SiBr + Br⁻", "ωB97M-V": 0.47, "PBE0-D3(BJ)": 0.43, "r²SCAN-D4": 0.4, "B2GP-PLYP-D3(BJ)": 0.42, "CCSD(T)": 0.36}, {"member": "e⁻ + SiBr3 → SiBr2 + Br⁻", "ωB97M-V": -1.24, "PBE0-D3(BJ)": -0.9, "r²SCAN-D4": -0.84, "B2GP-PLYP-D3(BJ)": -1.03, "CCSD(T)": -1.16}, {"member": "e⁻ + SiBr4 → SiBr3 + Br⁻", "ωB97M-V": 0.52, "PBE0-D3(BJ)": 0.42, "r²SCAN-D4": 0.32, "B2GP-PLYP-D3(BJ)": 0.48, "CCSD(T)": 0.48}], "agreement": {"margin": 0.05, "all methods": {"on_each_member's_sign": {"agree": 4, "disagree": 0}, "on_each_pair's_order": {"agree": 3, "disagree": 2, "too_close_to_tell": 1}}, "PBE0-D3(BJ) against ωB97M-V": {"on_each_member's_sign": {"agree": 4, "disagree": 0}, "on_each_pair's_order": {"agree": 3, "disagree": 0, "too_close_to_tell": 3}, "mean_difference": 0.06, "mean_absolute_difference_as_percent_of_the_mean_size": 19.0, "mean_absolute_difference_in_changes_between_members_as_percent_of_their_mean_size": 26.4}, "r²SCAN-D4 against ωB97M-V": {"on_each_member's_sign": {"agree": 4, "disagree": 0}, "on_each_pair's_order": {"agree": 3, "disagree": 0, "too_close_to_tell": 3}, "mean_difference": 0.0375, "mean_absolute_difference_as_percent_of_the_mean_size": 25.3, "mean_absolute_difference_in_changes_between_members_as_percent_of_their_mean_size": 35.6}, "B2GP-PLYP-D3(BJ) against ωB97M-V": {"on_each_member's_sign": {"agree": 4, "disagree": 0}, "on_each_pair's_order": {"agree": 3, "disagree": 0, "too_close_to_tell": 3}, "mean_difference": 0.0225, "mean_absolute_difference_as_percent_of_the_mean_size": 12.1, "mean_absolute_difference_in_changes_between_members_as_percent_of_their_mean_size": 14.9}, "CCSD(T) against ωB97M-V": {"on_each_member's_sign": {"agree": 4, "disagree": 0}, "on_each_pair's_order": {"agree": 3, "disagree": 0, "too_close_to_tell": 3}, "mean_difference": -0.04, "mean_absolute_difference_as_percent_of_the_mean_size": 11.7, "mean_absolute_difference_in_changes_between_members_as_percent_of_their_mean_size": 11.7}}}, {"quantity": "the threshold at 0 K of dissociative ionisation, in eV", "methods_and_checks": ["A threshold is the least energy that an electron has to bring for the parts at rest, with no barrier or resonance calculated, and a negative one means that the step gives out energy. Single points in PySCF, in a triple-zeta basis with diffuse functions (quadruple zeta for CCSD(T)), on ωB97X-D3(BJ) structures, with a shared spin–orbit shift and, unless the value is vertical, zero-point energy. A member may never have been made. Each ion has the lowest form that any start reached. Other isomers weren't searched for, and may lie lower. The check that follows covers only the members that are marked as within it. On 16 measured thresholds of dissociative ionisation (of halomethanes, three hydrides and three carbonyls), ωB97M-V is off by a mean of 0.25 eV (2.1%), which passes the limit of 3% that was set beforehand, as do its trends."], "members": [{"member": "e⁻ + SiBr → Si⁺ + Br + 2 e⁻", "ωB97M-V": 11.62, "PBE0-D3(BJ)": 12.0, "r²SCAN-D4": 12.14, "B2GP-PLYP-D3(BJ)": 11.7, "CCSD(T)": 11.78}, {"member": "e⁻ + SiBr2 → SiBr⁺ + Br + 2 e⁻", "ωB97M-V": 10.8, "PBE0-D3(BJ)": 11.08, "r²SCAN-D4": 11.15, "B2GP-PLYP-D3(BJ)": 10.88, "CCSD(T)": 10.89}, {"member": "e⁻ + SiBr3 → SiBr2⁺ + Br + 2 e⁻", "ωB97M-V": 11.27, "PBE0-D3(BJ)": 11.47, "r²SCAN-D4": 11.48, "B2GP-PLYP-D3(BJ)": 11.35, "CCSD(T)": 11.37}, {"member": "e⁻ + SiBr4 → SiBr3⁺ + Br + 2 e⁻", "ωB97M-V": 11.29, "PBE0-D3(BJ)": 11.36, "r²SCAN-D4": 11.36, "B2GP-PLYP-D3(BJ)": 11.28, "CCSD(T)": 11.32}], "agreement": {"margin": 0.05, "all methods": {"on_each_member's_sign": {"agree": 4, "disagree": 0}, "on_each_pair's_order": {"agree": 5, "disagree": 0, "too_close_to_tell": 1}}, "PBE0-D3(BJ) against ωB97M-V": {"on_each_member's_sign": {"agree": 4, "disagree": 0}, "on_each_pair's_order": {"agree": 5, "disagree": 0, "too_close_to_tell": 1}, "mean_difference": 0.233, "mean_absolute_difference_as_percent_of_the_mean_size": 2.1, "mean_absolute_difference_in_changes_between_members_as_percent_of_their_mean_size": 40.7}, "r²SCAN-D4 against ωB97M-V": {"on_each_member's_sign": {"agree": 4, "disagree": 0}, "on_each_pair's_order": {"agree": 5, "disagree": 0, "too_close_to_tell": 1}, "mean_difference": 0.288, "mean_absolute_difference_as_percent_of_the_mean_size": 2.6, "mean_absolute_difference_in_changes_between_members_as_percent_of_their_mean_size": 60.1}, "B2GP-PLYP-D3(BJ) against ωB97M-V": {"on_each_member's_sign": {"agree": 4, "disagree": 0}, "on_each_pair's_order": {"agree": 5, "disagree": 0, "too_close_to_tell": 1}, "mean_difference": 0.0575, "mean_absolute_difference_as_percent_of_the_mean_size": 0.6, "mean_absolute_difference_in_changes_between_members_as_percent_of_their_mean_size": 10.9}, "CCSD(T) against ωB97M-V": {"on_each_member's_sign": {"agree": 4, "disagree": 0}, "on_each_pair's_order": {"agree": 5, "disagree": 0, "too_close_to_tell": 1}, "mean_difference": 0.095, "mean_absolute_difference_as_percent_of_the_mean_size": 0.8, "mean_absolute_difference_in_changes_between_members_as_percent_of_their_mean_size": 16.1}}}, {"quantity": "the threshold at 0 K of dissociative attachment, with the electron on what remains, in eV", "methods_and_checks": ["A threshold is the least energy that an electron has to bring for the parts at rest, with no barrier or resonance calculated, and a negative one means that the step gives out energy. Single points in PySCF, in a triple-zeta basis with diffuse functions (quadruple zeta for CCSD(T)), on ωB97X-D3(BJ) structures, with a shared spin–orbit shift and, unless the value is vertical, zero-point energy. A member may never have been made. Each ion has the lowest form that any start reached. Other isomers weren't searched for, and may lie lower. Thresholds of attachment aren't checked against measurements."], "members": [{"member": "e⁻ + SiBr → Si⁻ + Br", "ωB97M-V": 2.45, "PBE0-D3(BJ)": 2.36, "r²SCAN-D4": 2.32, "B2GP-PLYP-D3(BJ)": 2.45, "CCSD(T)": 2.26}, {"member": "e⁻ + SiBr2 → SiBr⁻ + Br", "ωB97M-V": 2.46, "PBE0-D3(BJ)": 2.27, "r²SCAN-D4": 2.25, "B2GP-PLYP-D3(BJ)": 2.36, "CCSD(T)": 2.27}, {"member": "e⁻ + SiBr3 → SiBr2⁻ + Br", "ωB97M-V": 0.65, "PBE0-D3(BJ)": 0.81, "r²SCAN-D4": 0.9, "B2GP-PLYP-D3(BJ)": 0.78, "CCSD(T)": 0.65}, {"member": "e⁻ + SiBr4 → SiBr3⁻ + Br", "ωB97M-V": 0.54, "PBE0-D3(BJ)": 0.69, "r²SCAN-D4": 0.75, "B2GP-PLYP-D3(BJ)": 0.67, "CCSD(T)": 0.62}], "agreement": {"margin": 0.05, "all methods": {"on_each_member's_sign": {"agree": 4, "disagree": 0}, "on_each_pair's_order": {"agree": 4, "disagree": 0, "too_close_to_tell": 2}}, "PBE0-D3(BJ) against ωB97M-V": {"on_each_member's_sign": {"agree": 4, "disagree": 0}, "on_each_pair's_order": {"agree": 5, "disagree": 0, "too_close_to_tell": 1}, "mean_difference": 0.0075, "mean_absolute_difference_as_percent_of_the_mean_size": 9.7, "mean_absolute_difference_in_changes_between_members_as_percent_of_their_mean_size": 17.1}, "r²SCAN-D4 against ωB97M-V": {"on_each_member's_sign": {"agree": 4, "disagree": 0}, "on_each_pair's_order": {"agree": 5, "disagree": 0, "too_close_to_tell": 1}, "mean_difference": 0.03, "mean_absolute_difference_as_percent_of_the_mean_size": 13.1, "mean_absolute_difference_in_changes_between_members_as_percent_of_their_mean_size": 22.8}, "B2GP-PLYP-D3(BJ) against ωB97M-V": {"on_each_member's_sign": {"agree": 4, "disagree": 0}, "on_each_pair's_order": {"agree": 5, "disagree": 0, "too_close_to_tell": 1}, "mean_difference": 0.04, "mean_absolute_difference_as_percent_of_the_mean_size": 5.9, "mean_absolute_difference_in_changes_between_members_as_percent_of_their_mean_size": 10.8}, "CCSD(T) against ωB97M-V": {"on_each_member's_sign": {"agree": 4, "disagree": 0}, "on_each_pair's_order": {"agree": 4, "disagree": 0, "too_close_to_tell": 2}, "mean_difference": -0.075, "mean_absolute_difference_as_percent_of_the_mean_size": 7.5, "mean_absolute_difference_in_changes_between_members_as_percent_of_their_mean_size": 13.2}}}]}